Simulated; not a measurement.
{"formula": "Ca2Pt4Ga3Sb", "space_group": "P-4m2", "property": "orbital make-up of the electronic states", "method": {"name": "r²SCAN, with Löwdin's projections of the states", "program": "our DFT code", "known_error": "In our tests on 61 crystals, our DFT code and VASP agreed within 0.05 eV on a centre and 1 point on a share nine times in ten, but another choice of orbitals often changes a share by 10 to 60% of itself, and typically moves a centre by 0.1 eV, or by 0.3 for an early metal's d and 0.7 for a metal's p."}, "notes": ["Our DFT code projects the states on free atoms' orbitals, made orthogonal by Löwdin's method, and our own script averages over energy, so counts and shares are approximate.", "A shell's centre is the mean energy of the middle 80% of its filled states, over all its element's atoms, and its marks are the means around their 10% and 90% points. Its count includes its share of the bonds, so a formally empty shell has one too.", "Energies are from the Fermi level, and states are counted down to −12 eV, or −17 for Ga 4s, Ga 4p, Sb 5s and Sb 5p. A shell may have gaps between its marks, so its centre is a mean and needn't be a level. Weight in a distant band can pull a mark far out, and the centre too.", "Densities of states are of both spins, and are converged to about 5%, except beside narrow peaks and in dips. Those at the Fermi level are averaged over about 0.1 eV, so beside a steep edge they take in its tail.", "The rest of the states lies in shells that aren't named, such as most elements' outer s, or in no orbital, as between the atoms. Most metals' empty p shells aren't projected on, so their neighbours' counts and shares take in part of that weight.", "The empty d shell of Ca is projected on for the shares, and not for the counts.", "The d shell of Ca is wide enough to take in part of the neighbours' states, so its weight at the Fermi level can be too high.", "These states are calculated without spin–orbit coupling, which would split Pt 5d and Sb 5p."], "structure": {"cell": {"a": 4.367, "c": 10.318}, "sites": [["Ca", "2g", 0, 0.5, 0.239], ["Pt", "1a", 0, 0, 0], ["Pt", "1b", 0.5, 0.5, 0], ["Pt", "2g", 0, 0.5, 0.6401], ["Ga", "1c", 0.5, 0.5, 0.5], ["Ga", "2g", 0, 0.5, 0.8779], ["Sb", "1d", 0, 0, 0.5]], "relaxed_in": "r²SCAN", "starting_structure": "a calculated one from the Alexandria database"}, "values": {"filled_shells": {"Pt 5d": {"electrons_per_atom": 9.1, "centre_eV": -3.69, "lower_mark_eV": -5.5, "upper_mark_eV": -2.1}, "Ga 4s": {"electrons_per_atom": 1.3, "centre_eV": -6.91, "lower_mark_eV": -9.1, "upper_mark_eV": -1.6}, "Ga 4p": {"electrons_per_atom": 2.4, "centre_eV": -3.59, "lower_mark_eV": -7.0, "upper_mark_eV": -0.6}, "Sb 5s": {"electrons_per_atom": 1.6, "centre_eV": -10.3, "lower_mark_eV": -11.9, "upper_mark_eV": -3.2}, "Sb 5p": {"electrons_per_atom": 3.5, "centre_eV": -4.24, "lower_mark_eV": -7.5, "upper_mark_eV": -0.6}}, "states_at_the_fermi_level_per_eV_per_atom": 0.48, "mean_states_per_eV_per_atom_in_ranges_from_the_fermi_level": {"−1.5 to 0 eV": 0.39, "−0.3 to 0 eV": 0.43, "0 to 0.3 eV": 0.43, "0 to 1.5 eV": 0.41}, "shares_at_the_fermi_level_percent": {"Pt 5d": 31, "Ga 4p": 28, "Ca 3d": 15, "Sb 5p": 9, "Ga 4s": 5, "Sb 5s": 1, "the rest": 11}, "states_at_the_fermi_level_per_eV_per_atom_of_its_element": {"Ca 3d": 0.35, "Pt 5d": 0.37, "Ga 4s": 0.076, "Ga 4p": 0.45, "Sb 5s": 0.043, "Sb 5p": 0.43}}, "ground_state": {"method": "r²SCAN", "program": "our DFT code", "energy_above_hull_meV_per_atom": 57, "magnetic_order": "none"}, "notes_on_the_results": {"notes": ["Within 1.5 eV of the Fermi level the density of states, per eV and atom and averaged over about 0.1 eV, is highest (0.49) at +1.20 eV. Within 1.5 eV of the Fermi level it is lowest (0.31) at −0.65 eV."]}, "run_times": {"this_property": ["Our DFT code, r²SCAN single point with density of states, 2 runs (10 atoms, 256 k-points, 1,575-point k-mesh for the density of states): 29 to 32 s each on 16 vCPUs (AMD EPYC).", "Of these, the runs added for the analysis of the shells (methods run: r²SCAN) used 7.7 vCPU-minutes.", "Of these, the runs added for the analysis of the Fermi level (methods run: r²SCAN) used 8.5 vCPU-minutes.", "A calculation may also rest on runs that weren't added for it."]}}